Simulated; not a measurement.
{"formula": "Nb7B4C4", "space_group": "Immm", "property": "pair of antisites", "of": {"defect": "B and Nb on each other's sites", "charge": 0}, "method": {"name": "r²SCAN supercell, relaxed in a fixed cell", "program": "dft", "known_error": "It wasn't checked against measurement; in our tests larger cells changed it by up to 0.52 eV, and may change it by more where the two atoms aren't neighbours or leave their sites."}, "notes": ["Two nearby atoms of unlike elements, from among B and Nb, were exchanged in a supercell of 135 atoms that repeats every 9.4 Å, and all atoms were relaxed in the fixed cell.", "An element's sites are numbered in the order in which the structure lists them."], "structure": {"cell": {"a": 3.148, "b": 3.225, "c": 32.293}, "sites": [["Nb", "2a", 0, 0, 0], ["Nb", "4j", 0.5, 0, 0.0816], ["Nb", "4j", 0.5, 0, 0.2142], ["Nb", "4j", 0.5, 0, 0.3527], ["B", "4i", 0, 0, 0.4717], ["B", "4j", 0.5, 0, 0.4424], ["C", "4j", 0.5, 0, 0.1473], ["C", "4j", 0.5, 0, 0.2848]], "relaxed_in": "r²SCAN", "starting_structure": "a measured one from the Crystallography Open Database"}, "values": {"energy_to_exchange_two_nearby_atoms_eV": 11.19}, "ground_state": {"method": "r²SCAN", "program": "dft", "energy_above_hull_meV_per_atom": 0, "magnetic_order": "none"}, "notes_on_the_results": {"notes": ["The cheapest pair that stays exchanged is B1–Nb2 (3.90 Å), whose exchange takes 11.19 eV.", "The mean distance to the atoms that were nearest to each site goes from 1.83 to 2.40 Å with Nb on B1's site (3 B) and from 2.28 to 1.98 Å with B on Nb2's site (2 B and 1 C, which end at 1.48 to 2.82 Å). Those atoms are each site's nearest before the swap, and needn't be so afterwards. The distances that shorten by 0.4 Å or more, to under 3.6 Å, are 1 B–C from 2.12 to 1.48 Å, 1 Nb–Nb from 3.90 to 3.09 Å, 1 B–B from 2.36 to 1.64 Å, 2 B–Nb from 3.19 to 2.46 Å, 2 B–Nb from 3.10 to 2.56 Å, 2 B–Nb from 4.15 to 3.18 Å and 9 more, which may include new bonds. In all, 2 B and 1 Nb move by 0.8 to 1.4 Å.", "The final run's finer k-points lowered the swap's energy by 0.10 eV, which is included. A learned potential (PET-OMat) gave DFT its first guesses, and found no other low minimum by pushing the atoms around this pair, leaving aside any in which it goes back. Also relaxed: B1–Nb2 (3.93 Å), 0.02 eV higher; B2–Nb1 (4.00 Å), 0.44 eV higher; B2–Nb3 (5.54 Å) from its first guess, 0.59 eV higher; B2–Nb3 (5.54 Å) from a pushed guess, 0.71 eV higher; B2–Nb4 (4.28 Å), 1.12 eV higher; B2–Nb4 (4.33 Å), 1.16 eV higher; B2–Nb2 (5.03 Å), 1.32 eV higher. Part of that comparison is only on the relaxation's coarser k-points. B2–Nb1 (2.46 Å), B1–Nb2 (2.36 Å), B2–Nb2 (2.38 Å), B1–Nb1 (2.43 Å) and B2–Nb4 (2.90 Å) don't count, since on relaxing one of the two atoms goes back to its own site. But the exchange of B2–Nb1 (2.46 Å) then leaves another defect, with an atom of B 1.1 Å from the nearest B site. That takes only about 4.9 eV, on the relaxation's k-points and with no further check, so the crystal may disorder more easily than its swap suggests. Further pairs were relaxed only with that potential, which puts B2–Nb2 (5.15 Å), B1–Nb4 (4.15 Å), B1–Nb3 (6.97 Å) and 3 more higher, though it can misrank them, but can't rule out B2–Nb2 (5.05 Å)."]}, "run_times": {"this_property": ["Choice of a supercell, 2 runs: 1 s each on 16 vCPUs (Intel Xeon).", "The learned potential PET-OMat, relaxations of a supercell with an antisite pair, 2 runs (135 atoms): 1.8 min (10 defect positions) and 1.9 min (9 defect positions) on 16 vCPUs (Intel Xeon).", "r²SCAN relaxation in a fixed cell, 15 runs (135 atoms, 15 k-points): from 76 s (4 steps) to 5.7 min (15 steps) on 16 vCPUs (AMD EPYC), summing to 47 min.", "r²SCAN single point, 30 runs: from 54 s (15 atoms, 1,080 k-points) to 9.6 min (135 atoms, 120 k-points) on 16 vCPUs (AMD EPYC), summing to 95 min.", "r²SCAN single point (15 atoms, 135 k-points): 25 s on 4 vCPUs (AMD EPYC).", "Together these used 39 vCPU-hours.", "Its runs, timed or not, include those on the perfect crystal."]}}